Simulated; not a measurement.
{"formula": "PbCPH6Br3", "space_group": "Pm", "property": "effective masses", "method": {"name": "r²SCAN+rVV10 without spin–orbit coupling or phonons, as the bare bands' conductivity masses, averaged over each edge's carriers at 300 K", "program": "The DFT code and BoltzTraP2 26.3.1"}, "notes": ["A carrier's mass is the harmonic mean over directions.", "The distance to the next band is the least at one k-point, among the states within 0.1 eV of the edge.", "Spin–orbit coupling on its heavy atoms can change the masses markedly.", "Coordinates of k are in the reciprocal axes of the conventional cell.", "The remaining notes are on the crystal's structure and ground state.", "Without spin–orbit coupling, the gap in r²SCAN+rVV10 of a halide of Tl or Pb is typically about 10% too narrow.", "With spin–orbit coupling a gap in r²SCAN+rVV10 is usually too narrow, so it needn't be nearer the real one than the gap without."], "caution": "Some of these results are doubtful; see the notes after them.", "structure": {"cell": {"a": 5.966, "b": 6.052, "c": 5.995, "beta": 95.6}, "sites": [["Pb", "1a", 0, 0, 0], ["C", "1b", 0.387, 0.5, 0.5996], ["P", "1b", 0.5944, 0.5, 0.405], ["H", "1b", 0.2211, 0.5, 0.5058], ["H", "1b", 0.8104, 0.5, 0.518], ["H", "2c", 0.4077, 0.3523, 0.7038], ["H", "2c", 0.5726, 0.3126, 0.2667], ["Br", "1a", 0.5, 0, -0.0234], ["Br", "1a", 0.9652, 0, 0.5088], ["Br", "1b", 0.9966, 0.5, 0.0268]], "relaxed_in": "r²SCAN+rVV10", "starting_structure": "a calculated one from the Alexandria database"}, "values": {"electron_mass_mₑ": 0.31, "electron_masses_by_direction_mₑ": {"along b": 0.13, "at 13° from [10−1]": 0.83, "at 12° from [101]": 0.9}, "electron_density_of_states_mass_mₑ": 0.48, "effective_density_of_conduction_states_at_300_K_per_cm3": 8.5e+18, "conduction_bottom_at": "zone-boundary point k = (0.5, 0.5, −0.5)", "distance_to_the_next_conduction_band_eV": 0.03, "hole_mass_mₑ": 0.24, "hole_masses_by_direction_mₑ": {"at 4° from [10−1]": 0.23, "along b": 0.24, "at 4° from [101]": 0.27}, "hole_density_of_states_mass_mₑ": 0.23, "effective_density_of_valence_states_at_300_K_per_cm3": 2.8e+18, "valence_top_at": "zone-boundary point k = (0.5, 0.5, −0.5)", "distance_to_the_next_valence_band_eV": 1.17}, "ground_state": {"method": "r²SCAN+rVV10", "program": "dft", "energy_above_hull_meV_per_atom": 3, "magnetic_order": "none"}, "notes_on_the_results": {"notes": ["The remaining notes are on the crystal's structure and ground state.", "The crystal's strongest bonds, judged by their lengths, formed layers before its relaxation, and now form a three-dimensional network."], "on_the_method": {"known_error": "Spin–orbit coupling takes much of this crystal's gap, so these masses can be far off, which our tests don't cover."}}, "run_times": {"this_property": ["r²SCAN+rVV10 single point with band energies, 5 runs (12 atoms, 48 k-points): from 10 s (bands at 78 k-points) to 20 s (bands at 275 k-points) on 16 vCPUs (Intel Xeon), summing to 70 s.", "r²SCAN+rVV10 single point with band energies (12 atoms, 48 k-points, bands at 1 k-point): 15 s on 4 vCPUs (Intel Xeon).", "BoltzTraP2, band interpolation and Boltzmann transport (12 atoms, 4 bands, 591 irreducible k-points): 6 s on 4 vCPUs (AMD EPYC).", "Together these used 20 vCPU-minutes."]}}